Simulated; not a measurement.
{"formula": "ZrIr2Pd", "space_group": "P4/mmm", "property": "plasma frequency and Fermi velocity", "method": {"name": "r²SCAN", "program": "The DFT code and BoltzTraP2 26.3.1", "known_error": "In our tests on 28 metals, its plasma frequencies missed the measured ones by 13% in the median and were mostly too high, most of all in the magnets Fe and FeSn, at 1.7 and 2.6 times the measured."}, "notes": ["BoltzTraP2 interpolated the bands from 294 irreducible k-points. The sums over the Fermi surface are at 300 K, without spin–orbit coupling. The plasma frequency is Drude's, unscreened. All electrons are taken to have one mean free path λ, which isn't calculated. Correlations that make electrons heavier are left out."], "structure": {"cell": {"a": 3.993, "c": 3.914}, "sites": [["Zr", "1a", 0, 0, 0], ["Ir", "2e", 0, 0.5, 0.5], ["Pd", "1c", 0.5, 0.5, 0]], "relaxed_in": "r²SCAN", "starting_structure": "a calculated one from the Alexandria database"}, "values": {"plasma_frequency_eV": 5.6, "rms_fermi_velocity_1e5_m_per_s": 5.58, "resistivity_times_mean_free_path_1e-16_ohm_m2": 9.26, "lowest_plasma_frequency_eV": 4.99, "highest_plasma_frequency_eV": 5.88, "resistivity_times_mean_free_path_along_best_axis_1e-16_ohm_m2": 8.51, "resistivity_times_mean_free_path_along_worst_axis_1e-16_ohm_m2": 11.2}, "ground_state": {"method": "r²SCAN", "program": "dft", "energy_above_hull_meV_per_atom": 88, "magnetic_order": "none"}, "notes_on_the_results": {"notes": ["The plasma frequency is 5.88 eV in the ab plane and 4.99 along c, with a root mean square of 5.60. On their own k-mesh, these sums have 0.60 states per eV and atom at the Fermi level.", "The resistivity times λ is 8.51 × 10⁻¹⁶ Ω m² in the ab plane and 11.2 along c, with a harmonic mean of 9.26."]}, "run_times": {"this_property": ["r²SCAN single point with band energies, 3 runs (4 atoms, 686 k-points): from 13 s (bands at 120 k-points) to 17 s (bands at 320 k-points) on 4 vCPUs (Intel Xeon), summing to 43 s.", "BoltzTraP2, band interpolation and Boltzmann transport, 2 runs (4 atoms, 5 bands): 10 s (120 irreducible k-points) and 12 s (294 irreducible k-points) on 4 vCPUs (Intel Xeon).", "Together these used 4.3 vCPU-minutes."]}}